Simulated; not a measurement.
{"formula": "Fe3Rh4Zn", "space_group": "R-3m", "property": "surface energy and work function", "of": {"face": "(0 0 0 1)", "terminations": ["Zn, with Rh at 0.91 Å beneath it as cut", "Rh, with Fe at 0.78 Å and Rh at 1.73 Å beneath it as cut"]}, "method": {"name": "r²SCAN on a slab", "program": "dft", "known_error": "In our r²SCAN tests on four faces of Fe and Ni, work functions were 0.25 to 1.0 eV too low, and Fe's mean surface energy matched measurement; other magnets' are untested."}, "notes": ["The slab was started in the crystal's magnetic order, and no other was tried at the face.", "The surface stress is rough: in our test on one face of a metal, it went from 0.8 to 1.9 N/m with the mesh and the thickness.", "The moments are sizes, for each element's outermost atoms, however deep those lie. Each is within a sphere whose radius is about 0.4 of its atom's shortest bond, so a change in that bond at the face changes the value by that alone.", "The cut breaks 25.8 Rh–Zn (2.60 to 2.64 Å), 19.4 Fe–Zn (2.97 Å), 19.4 Rh–Rh (3.04 Å) and 12.9 Fe–Rh (2.59 Å) bonds per nm², for the two new faces together.", "The slab's two sides differ, so its energy and stress are their means, and any pair of numbers is in the order of the terminations.", "The slab is bare and stoichiometric. A learned potential (PET-OMat) chose its cut and starting positions, from which r²SCAN relaxed it, with its middle held. A reconstruction may have been missed, and no other thickness was tried.", "The remaining notes are on the crystal's structure and ground state.", "r²SCAN can give a metal moments that are too large, or that the real one lacks, and can choose the wrong order."], "caution": "The crystal's structure or ground state is in some doubt; see the notes after the results.", "values": {"mean_surface_energy_J_per_m2": 2.32, "work_function_eV": [4.56, 4.46], "mean_tensile_surface_stress_averaged_over_directions_N_per_m": 1.7, "outer_atoms_move_out_from_slab_middle_A": [{"Zn": -0.14}, {"Rh": -0.13}], "moment_within_spheres_of_topmost_atoms_μB": [{"Rh": 0.67, "Fe": 3.25}, {"Rh": 1.12, "Fe": 3.46}], "their_moment_within_spheres_in_the_crystal_μB": [{"Rh": 0.88, "Fe": 3.45}, {"Rh": 0.88, "Fe": 3.45}]}, "structure": {"cell": {"a": 4.229, "c": 20.74}, "sites": [["Fe", "3a", 0, 0, 0], ["Fe", "6c", 0, 0, 0.2481], ["Rh", "6c", 0, 0, 0.123], ["Rh", "6c", 0, 0, 0.3729], ["Zn", "3b", 0, 0, 0.5]], "relaxed_in": "r²SCAN", "starting_structure": "a guess, made by putting other elements into another crystal's structure, and relaxing or resizing it with learned potentials", "slab": {"atoms": 16, "thickness_A": 13.8, "surface_cell": {"a": 4.23, "b": 4.23, "gamma": 120.0}}}, "ground_state": {"method": "r²SCAN", "program": "dft", "energy_above_hull_meV_per_atom": 0, "magnetic_order": "ferromagnetic"}, "notes_on_the_results": {"notes": ["Another cut of this face gives 2.36 J/m².", "The remaining notes are on the crystal's structure and ground state.", "The ground state leaves out spin–orbit coupling, which is strong on Rh, and can change or remove the moments, and with them the order and any gap."]}, "run_times": {"this_property": ["The learned potential PET-OMat, first guess at the structure, which DFT may not use (8 atoms): 12 s on 4 vCPUs (AMD EPYC).", "The learned potential PET-OMat, screening and relaxations of candidate slabs, 3 runs (at most 96 atoms): from 30 s (1 face) to 2.3 min (15 faces) on 16 vCPUs, summing to 3.4 min.", "r²SCAN relaxation in a fixed cell, 5 runs (spin-polarised, cell with vacuum): from 26 s (16 atoms, 81 k-points, 5 steps) to 3.2 min (48 atoms, 25 k-points, 4 steps) on 16 vCPUs, summing to 7.9 min.", "r²SCAN single point, 10 runs (spin-polarised): from 66 s (8 atoms, 1,872 k-points) to 3.6 min (48 atoms, 56 k-points, cell with vacuum) on 16 vCPUs, summing to 19 min.", "Together these used 8.0 vCPU-hours.", "These runs were for 5 cuts of its faces together."]}}